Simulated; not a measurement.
{"formula": "V6Cr5Fe", "space_group": "Immm", "property": "magnetic moments under pressure", "method": {"name": "r²SCAN, from cells of slightly less and more volume with the shape and atoms relaxed, at 0 K", "program": "dft", "known_error": "In our tests of r²SCAN on three strongly magnetic metals, the net moment's fall with pressure was within 12% of the measured one in two of them, but three times too small in YFe₂, and in 29 crystals whose d ln m/d ln V was 1 or more, another meta-GGA found no magnetic order in half, and typically differed by a factor of two in the rest."}, "notes": ["r²SCAN can give V, Cr or Mn moments that are too large, or that the real metal lacks, and may then make it far too soft. In one test, on ten metals in which a third or more of the atoms were of those elements and had at least 1 μB, three bulk moduli were 24 to 43% below the measured ones, and the rest within 18%.", "The remaining notes are on the crystal's structure and ground state.", "r²SCAN puts the magnetic metals Cr, Fe and Co too low in energy beside many of their compounds, so one that has been made can seem unstable, most of all where that element is among its competing phases.", "r²SCAN can give a metal moments that are too large, or that the real one lacks, and can choose the wrong order."], "structure": {"cell": {"a": 4.158, "b": 5.872, "c": 12.423}, "sites": [["V", "4g", 0, 0.2497, 0], ["V", "8l", 0, 0.2503, 0.3332], ["Cr", "2b", 0, 0.5, 0.5], ["Cr", "4i", 0, 0, 0.1665], ["Cr", "4j", 0.5, 0, 0.3343], ["Fe", "2c", 0.5, 0.5, 0]], "relaxed_in": "r²SCAN", "starting_structure": "a calculated one from the Alexandria database"}, "values": {"log_moment_slope_with_log_volume": 3.95, "hydrostatic_bulk_modulus_GPa": 130}, "ground_state": {"method": "r²SCAN", "program": "dft", "energy_above_hull_meV_per_atom": 12, "magnetic_order": "ferrimagnetic"}, "notes_on_the_results": {"notes": ["With 2% less and more volume (steps of 0.02 in ln V), and the shape and atoms relaxed, in the same magnetic order, the pressure changes by +2.72 and −2.47 GPa, which is a bulk modulus of 130 GPa. Each 1% of volume changes a by 0.34%, b by 0.33% and c by 0.33%.", "The integral of the spin density's size, which is 1.55 μB per atom, changes by −8.12% when squeezed and by +7.68% when stretched, so d ln m/d ln V is 3.95. The net moment changes by −0.050 and +0.041 μB per formula unit."]}, "run_times": {"this_property": ["r²SCAN relaxation in a fixed cell, 8 runs (12 atoms, 560 k-points, spin-polarised): from 22 s to 97 s (both of those: 3 steps) on 16 vCPUs, summing to 7.2 min."]}}